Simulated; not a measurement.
{"formula": "Na3LiAt4", "space_group": "Cmmm", "property": "refractive index and optical absorption", "method": {"name": "r²SCAN with spin–orbit coupling, by independent particles, with the shift that would give HSE06's gap without the coupling, and without excitons, local fields or phonons", "program": "dft", "known_error": "In our tests it missed 15 measured gaps of compounds of Tl, Pb or Bi by 0.4 eV on average, mostly too low, and eight refractive indices were 4% too high."}, "notes": ["Each transition is smeared by 0.1 eV, which limits how well an onset is placed.", "The onsets rest on HSE06's gap, which is too narrow in such halides, and leave out excitons, which lower a real edge and so take back part of that error. In our tests on five, that gap lay from 1.5 eV under the measured edge of absorption to 0.3 above it.", "The remaining notes are on the crystal's structure and ground state.", "Nearly all the compounds of At from which the hull is built are copies of like elements' compounds, so a missing competing phase is likelier than usual.", "Spin–orbit coupling, left out unless a result names it, is strong in At. In our r²SCAN tests it raised four astatides' formation energies by 0.2 eV per At atom, lowered KAtF₄'s by as much, and narrowed the astatides' gaps by up to 0.9 eV.", "The gap in r²SCAN+rVV10 is typically 20 to 30% too narrow, by our tests.", "With spin–orbit coupling a gap in r²SCAN+rVV10 is usually too narrow, so it needn't be nearer the real one than the gap without."], "structure": {"cell": {"a": 9.193, "b": 12.975, "c": 4.58}, "sites": [["Na", "2a", 0, 0, 0], ["Na", "4f", 0.25, 0.25, 0.5], ["Li", "2b", 0.5, 0, 0], ["At", "4h", 0.2612, 0, 0.5], ["At", "4i", 0, 0.256, 0]], "relaxed_in": "r²SCAN+rVV10", "starting_structure": "a guess, made by putting other elements into another crystal's structure, with its cell estimated from like compounds, by learned potentials and a fit to DFT's volumes"}, "values": {"refractive_index_at_long_wavelengths": 2.07, "electronic_permittivity": 4.28, "refractive_index_at_589_nm": 2.2, "birefringence_at_long_wavelengths": 0.001, "birefringence_at_589_nm": 0.001, "abbe_number": null, "onset_of_direct_absorption_at_1_per_μm_eV": 2.58, "onset_above_band_gap_eV": 0.04, "onset_of_direct_absorption_at_10_per_μm_eV": 3.96, "direct_absorption_at_589_nm_per_μm": 0, "efficiency_of_an_ideal_solar_cell_0.5_μm_thick_by_direct_absorption_percent": 10.6}, "ground_state": {"method": "r²SCAN+rVV10", "program": "dft", "energy_above_hull_meV_per_atom": 7, "magnetic_order": "none"}, "notes_on_the_results": {"notes": ["Every transition is moved up by 0.14 eV, which without the coupling would make the least direct gap 3.44 eV, as in HSE06. The coupling narrows r²SCAN's least direct gap by 0.90 eV, to 2.40 eV, which the shift makes 2.54 eV. It narrows r²SCAN's band gap by 0.90 eV, and the same change turns the 3.44 eV in HSE06 into 2.54 eV.", "Up to 10 eV, the mean ε₂, smoothed by 0.1 eV, has peaks of 7.5 at 6.0 eV and 6.7 at 6.8 eV.", "The mean index rises by 0.1571 from 656 to 486 nm, for an Abbe number of 7.6, which doesn't count, since the crystal absorbs at or near those wavelengths.", "Sunlight (AM1.5G) offers 5.7 mA/cm² above the band gap of 2.54 eV, of which a film 500 nm thick on a mirror, with no reflection at its front, absorbs 5.2. With only the radiative loss of a perfect absorber with that gap, a film's efficiency would be 10.6%.", "Without the coupling, by the same functional and shift, absorption would reach 1 per μm at 3.46 eV, which is 0.02 eV above its band gap of 3.44 eV; the index at 589 nm would be 2.10; the Abbe number would be 16.6; a film's efficiency would be 1.4%.", "HSE06's own gap with the coupling is 2.44 eV, where this spectrum takes 2.54."]}, "run_times": {"this_property": ["r²SCAN single point, 2 runs (8 atoms): 11 s (32 k-points) and 25 s (128 k-points) on 4 vCPUs (Intel Xeon).", "r²SCAN single point with band energies, 2 runs (8 atoms, 32 k-points): 11 s (bands at 5 k-points) and 33 s (bands at 63 k-points) on 4 vCPUs (Intel Xeon).", "HSE06 single point (8 atoms, 16 k-points): 11 s on 16 vCPUs (Intel Xeon).", "r²SCAN+SOC single point with band energies (8 atoms, 32 k-points, with a search for the band edges over many further k-points): 3.6 min on 16 vCPUs (Intel Xeon).", "r²SCAN+SOC single point with independent-particle optics (8 atoms, 105 k-points, 2,835-point k-mesh for the optics, 96 empty bands): 22 min on 32 vCPUs (Intel Xeon).", "r²SCAN single point with independent-particle optics (8 atoms, 105 k-points, 2,835-point k-mesh for the optics, 48 empty bands): 7.8 min on 16 vCPUs (Intel Xeon).", "r²SCAN single point with independent-particle optics (8 atoms, 54 k-points, 48 empty bands, k·p interpolation between the k-points): 4.7 min on 4 vCPUs (Intel Xeon).", "Together these used 15 vCPU-hours."]}}